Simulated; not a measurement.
{"formula": "NaSi3BO8", "space_group": "P-1", "property": "the elastic constants, and the bulk, shear and Young's moduli", "method": {"name": "small strains, starting from the crystal as relaxed in SCAN", "program": "VASP 6.6.1", "run_in": "SCAN", "as_run": ["VASP strained the relaxed crystal, in SCAN."], "by_quantity": ["bulk modulus: SCAN, Hill's mean"], "in_general": "The cell is strained slightly along each independent direction, its atoms are relaxed, and the elastic constants are read from the stresses, in the ground state's own method and magnetic order. The moduli are Hill's means for a dense polycrystal at 0 K. They say how a perfect crystal gives at first, and nothing of when it yields or breaks. Our DFT code, VASP or ABINIT gives the forces and stresses, and our own scripts fit the constants to them. Outside our DFT code they also relax the atoms, and they correct VASP's stress for its cutoff."}, "notes": ["VASP strained the relaxed crystal, in SCAN."], "values": {"bulk_modulus_in_GPa": 77, "shear_modulus_in_GPa": 51, "Young's_modulus_in_GPa": 125}, "structure": {"cell": {"a": 6.805, "b": 7.168, "c": 7.418, "alpha": 115.46, "beta": 100.65, "gamma": 107.05}, "sites": [["Na", "2i", 0.131, 0.2637, 0.2471], ["Si", "2i", 0.2095, 0.8166, 0.1962], ["Si", "2i", 0.3189, 0.8022, 0.6009], ["Si", "2i", 0.3535, 0.5455, 0.8181], ["B", "2i", 0.2214, 0.1725, 0.8528], ["O", "2i", 0.0032, 0.1421, 0.8732], ["O", "2i", 0.2022, 0.7088, 0.3492], ["O", "2i", 0.2123, 0.9417, 0.7513], ["O", "2i", 0.2348, 0.6501, 0.9815], ["O", "2i", 0.2705, 0.2776, 0.7288], ["O", "2i", 0.2741, 0.569, 0.6084], ["O", "2i", 0.3829, 0.3124, 0.0747], ["O", "2i", 0.4183, 0.0629, 0.3261]], "relaxed_in": "SCAN", "starting_structure": "a measured one from the Crystallography Open Database"}, "notes_on_the_results": {"notes": ["Elastic constants in GPa (atoms relaxed under strains of about 1%, x along a and y in the plane of a and b): C₁₁ = 230, C₁₂ = 15.3, C₁₃ = 48.3, C₂₂ = 176, C₂₃ = 47.0, C₃₃ = 118, C₄₄ = 61.5, C₅₅ = 40.2, C₆₆ = 40.4, C₁₄ = 1.9, C₁₅ = 14.2, C₁₆ = 9.2, C₂₄ = −33.0, C₂₅ = 6.7, C₂₆ = −10.8, C₃₄ = −21.8, C₃₅ = 6.0, C₃₆ = 5.1, C₄₅ = 0.6, C₄₆ = 8.2, C₅₆ = −5.5.", "A polycrystal, by Hill's mean: bulk modulus 76.9 GPa, shear modulus 51.1 GPa, Young's modulus 125 GPa, Poisson's ratio 0.23."]}, "run_times": {"this_calculation": ["The learned potential PET-OMat, finite-difference Hessian to precondition DFT's relaxation, 13 runs (26 atoms): 14 to 20 s each on 4 vCPUs (Intel Xeon), summing to 3.6 min.", "VASP, SCAN relaxation in a fixed cell for the elastic constants, 13 runs (26 atoms, 64 k-points): from 20 min (9 steps) to 87 min (23 steps) on 16 vCPUs, summing to 8.7 h.", "Together these used 139 vCPU-hours."]}}